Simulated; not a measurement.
{"formula": "Cs6GaSb3", "space_group": "P2_1/m", "property": "surface energy and band edges", "of": {"face": "(1 0 0)", "termination": "Cs, with Cs at 0.25 Å and Cs at 0.35 Å beneath it as cut"}, "method": {"name": "r²SCAN+rVV10 on a slab, with HSE06 for the band edges that are marked so", "program": "dft", "known_error": "In our tests on ten faces, ionisation energies were on average 0.4 eV off in HSE06 and 0.8 in r²SCAN, and up to 1.1 and 1.7 too low (MgO), and seven faces' affinities 0.3 and 0.4 eV off on average, and up to 0.9 and 1.2; the surface energy is untested."}, "notes": ["The band edges are the crystal's own, and leave out the face's states in the gap.", "The cut breaks 9.8 Cs–Sb (3.92 to 3.94 Å) bonds per nm², besides 12.2 Cs–Cs (3.98 to 4.50 Å) contacts, for the two new faces together.", "The slab is bare and stoichiometric. A learned potential (PET-OMat) chose its cut and starting positions, from which r²SCAN+rVV10 relaxed it, with its middle held. A reconstruction may have been missed.", "The values leave out spin–orbit coupling.", "The remaining notes are on the crystal's structure and ground state.", "Without spin–orbit coupling, a narrow gap in r²SCAN+rVV10 of a compound of Sb, Te, Hg or Tl can be too wide as well as too narrow."], "structure": {"cell": {"a": 10.785, "b": 6.456, "c": 12.675, "beta": 101.21}, "sites": [["Cs", "2e", 0.0437, 0.25, 0.0789], ["Cs", "2e", 0.0522, 0.25, 0.4455], ["Cs", "2e", 0.3692, 0.25, 0.9811], ["Cs", "2e", 0.378, 0.25, 0.3253], ["Cs", "2e", 0.4018, 0.25, 0.6343], ["Cs", "2e", 0.7406, 0.25, 0.2162], ["Ga", "2e", 0.8249, 0.25, 0.7206], ["Sb", "2e", 0.0714, 0.25, 0.7675], ["Sb", "2e", 0.6901, 0.25, 0.876], ["Sb", "2e", 0.7127, 0.25, 0.5178]], "relaxed_in": "r²SCAN+rVV10", "starting_structure": "a measured one from the Crystallography Open Database", "slab": {"atoms": 40, "thickness_A": 21.2, "surface_cell": {"a": 6.46, "b": 12.68, "gamma": 90.0}}}, "values": {"surface_energy_J_per_m2": 0.29, "ionisation_energy_eV": 2.13, "electron_affinity_eV": 1.13, "ionisation_energy_hse06_eV": 2.22, "electron_affinity_hse06_eV": 1.01, "gap_at_face_eV": 0.45, "filled_surface_states_above_valence_top_eV": 0.14, "empty_surface_states_below_conduction_bottom_eV": 0.41, "tensile_surface_stress_averaged_over_directions_N_per_m": 0.4, "outer_atoms_move_out_from_slab_middle_A": {"Cs": -0.23}}, "ground_state": {"method": "r²SCAN+rVV10", "program": "dft", "energy_above_hull_meV_per_atom": 0, "magnetic_order": "none"}, "run_times": {"this_property": ["The learned potential PET-OMat, first guess at the structure, which DFT may not use (20 atoms): 11 s on 4 vCPUs (AMD EPYC).", "The learned potential PET-OMat, screening and relaxations of candidate slabs, 3 runs (at most 128 atoms): from 59 s (1 face) to 10 min (16 faces) on 16 vCPUs (AMD EPYC), summing to 12 min.", "r²SCAN+rVV10 relaxation in a fixed cell, 8 runs (cell with vacuum): from 16 s (20 atoms, 6 k-points, 4 steps) to 97 s (60 atoms, 8 k-points, 6 steps) on 16 vCPUs (AMD EPYC), summing to 6.8 min.", "r²SCAN+rVV10 single point, 13 runs: from 13 s (20 atoms, 45 k-points) to 68 s (60 atoms, 10 k-points, cell with vacuum) on 16 vCPUs (AMD EPYC), summing to 6.3 min.", "r²SCAN+rVV10 single point, 2 runs (20 atoms, 6 k-points, cell with vacuum): 31 to 36 s each on 4 vCPUs (AMD EPYC).", "r²SCAN+rVV10 single point with band energies, 5 runs: from 12 s (20 atoms, 30 k-points, bands at 1 k-point) to 2.6 min (60 atoms, 10 k-points, bands at 14 k-points, cell with vacuum) on 16 vCPUs (AMD EPYC), summing to 7.1 min.", "r²SCAN+rVV10 single point with band energies (20 atoms, 12 k-points, bands at 1 k-point): 16 s on 4 vCPUs (AMD EPYC).", "HSE06 single point with band energies (20 atoms, 12 k-points, bands at 2 k-points): 31 s on 32 vCPUs (AMD EPYC).", "HSE06 single point, 4 runs (6 k-points, cell with vacuum): from 52 s (20 atoms) to 3.7 min (40 atoms) on 16 vCPUs (AMD EPYC), summing to 9.3 min.", "Together these used 11 vCPU-hours.", "These runs were for 4 cuts of its faces together."]}}